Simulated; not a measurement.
{"formula": "LaBr2F", "space_group": "P6_3/mmc", "property": "spin–orbit splittings at the band edges", "method": {"name": "r²SCAN with spin–orbit coupling", "program": "dft", "known_error": "In our tests on 11 semiconductors with no atom heavier than tellurium, r²SCAN's split-off energies were typically 5% under the measured ones (in Carrier and Wei, arXiv:cond-mat/0403409), while its gaps are usually too narrow, and its spin splittings have had only one test against measurement (Sakano et al., arXiv:1205.3005)."}, "notes": ["The bands, and so the gap, were made self-consistent with spin–orbit coupling, with no atom moved.", "The crystal has an inversion, which with time reversal keeps every level twofold, so no band's spins are split.", "The remaining notes are on the crystal's structure and ground state.", "The gap of a halide in r²SCAN+rVV10 is typically 25 to 35% too narrow, by our tests."], "caution": "Some of these results are doubtful; see the notes after them.", "values": {"r²SCAN_gap_without_the_coupling_eV": 4.1, "r²SCAN_gap_with_the_coupling_eV": 3.95, "valence_top_at": "Γ", "conduction_bottom_at": "H", "valence_spin_splitting_meV": 0, "valence_spin_splitting_coefficient_α_eV_Å": 0, "conduction_spin_splitting_meV": 0, "conduction_spin_splitting_coefficient_α_eV_Å": 0}, "structure": {"cell": {"a": 4.202, "c": 13.969}, "sites": [["La", "2b", 0, 0, 0.25], ["Br", "4f", "1/3", "2/3", 0.6094], ["F", "2c", "1/3", "2/3", 0.25]], "relaxed_in": "r²SCAN+rVV10", "starting_structure": "a calculated one, made by putting other elements into a structure from the Materials Project or the Crystallography Open Database and relaxing it with the learned potential PET-OMat"}, "ground_state": {"method": "r²SCAN+rVV10", "program": "dft", "energy_above_hull_meV_per_atom": 3, "magnetic_order": "none"}, "notes_on_the_results": {"notes": ["Without the coupling, the valence edge at Γ has three levels within 282 meV. With it, the second pair of levels there lies 215 meV lower than the first, and the third 361 meV lower. The closest fit to one threefold level has a split-off energy of 176 meV. That doesn't count as a value, since without the coupling another level lies only 143 meV beyond them, and may be among those pairs.", "Without the coupling, the conduction edge isn't a threefold level that lies clear of the other bands, so it gets no split-off energy."]}, "run_times": {"this_property": ["r²SCAN single point, 2 runs (8 atoms): 5 s (72 k-points) and 8 s (243 k-points) on 4 vCPUs (Intel Xeon).", "r²SCAN single point with band energies, 2 runs (8 atoms, 72 k-points): 8 s (bands at 13 k-points) and 9 s (bands at 47 k-points) on 4 vCPUs (Intel Xeon).", "r²SCAN+SOC single point with band energies (8 atoms, 72 k-points, with a search for the band edges over many further k-points): 6 s on 16 vCPUs (Intel Xeon).", "Together these used 3.6 vCPU-minutes."]}}